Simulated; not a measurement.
{"material": "amorphous SiO₂/largely crystalline HfO₂ with an oxide layer of Y", "family": "dipole layers between amorphous silica and largely crystalline hafnia", "design": {"dopant": "Y", "codopant": null, "share": 50}, "added_cations_1e14_per_cm2": {"Y": 7.26}, "method": "Learned potentials made this structure. NEP89 quenched the two films, and PET-MAD relaxed them, and then, with every mass set to 25 u, melted the middle of the stack at 5000 K, held it at 3200 K for 4.5 ps, cooled it to 1400 K in 9 ps and then to 100 K, and relaxed it. r²SCAN at 500 eV (PAW, Γ point, dipole correction) then relaxed it for up to 12 steps, towards 0.12 eV/Å. Atoms tagged 0 stayed where the potentials put them, and those tagged 2 moved as one body. The undoped stacks' and crystalline oxides' values were calculated beforehand in the DFT code, with the same PAW files. A threshold shift is the vacuum step of a blank, which is the same stack with a layer of HfO₂, less this stack's.", "check_against_measurements": "This method missed its check: for six elements, differences between mean shifts were 0.32 V off, where 0.25 was allowed and predicting no change gives 0.44. That supports a large change's direction, and not its size. The other quantities are unchecked. Measured with Y alone, in other stacks: −0.14 V for 0.1 nm of its oxide, and −0.22 V for 0.7 nm (Zheng et al., IEEE Transactions on Electron Devices, 2022).", "limits": "There is no silicon channel, gate metal or fixed charge, and the layer was put at the interface by hand. The potentials have no explicit long-range electrostatics. PET-MAD's energies favour large dipoles more than r²SCAN's do, so it probably exaggerates differences between layers. The slab's free faces can set its gap. The melt's height is fixed by an assumed volume for each oxide, which the added thickness mostly repeats.", "note": "This is one small glass. Its step scatters from glass to glass by 0.6 to 1.2 V, depending on the layer, so only the mean of many is a prediction. A state's shares are as the DFT code divides it among the atoms, and another division would give other shares.", "zero_of_the_shifts": "The blank only adds HfO₂ to HfO₂, which should shift nothing, yet its vacuum step lies 0.26 ± 0.05 V from that of the stack with no layer, for an unknown cause. So the zero of these shifts is unsure by about that much, and those from the blank were mostly more negative than the measured ones.", "threshold_shift_of_all_cells_V": {"mean": -0.468, "standard_error": 0.07, "cells": 128, "mean_from_the_stack_with_no_layer": -0.203}, "r2SCAN": {"vacuum_step_hafnia_less_silica_eV": -1.46, "slab_gap_eV": 4.029, "highest_filled_state_shares": {"O": 0.94, "Si": 0.0, "Hf": 0.03, "Y": 0.03}, "lowest_empty_state_shares": {"O": 0.4, "Si": 0.0, "Hf": 0.6, "Y": 0.0}, "threshold_shift_V": 0.169, "largest_force_left_eV_per_angstrom": 0.12, "dopants": {"Y": {"effective_coordination_number": 5.48, "oxygen_bond_angstrom": 2.278, "share_of_its_oxygens_on_Si": 0.45, "share_of_its_oxygens_on_Hf": 0.67}}, "Si_O_Si_bridges": 42, "oxygens_on_one_Si": 13, "O_O_bonds": 0}, "structure_from_the_learned_potentials": {"cell_angstrom": [10.5, 10.5, 29.0], "elements": "O Si O Si O O O Si Si Si Si O O O O O O O Si O O O O O O O O Si Si O O O Si Si Si Si O O O O O Si O Si Si O O Si O O O Si Si Si O O Si O O O O O O O O O O Si Si O O Si O O O Hf Hf O O O O Hf Hf O O Hf O O O Hf Hf O Hf O O O O O O Hf Hf Hf O Hf Hf O O O O O O O O O Hf Hf Hf O O O O Hf Hf O O O Hf O O Hf O Hf Hf O Hf O O O O Hf O O O O Y Y O O O O O O O O Y O Y Y O Y Y O O Y", "tags": "00011100100010000111001100100010110000110000111000011111110011111011111012211122112222122111112111222211121111111112222122222211112121212212222211111111111111111111", "positions_angstrom": [[5.39, 8.342, 5.754], [2.246, 3.444, 5.838], [2.34, 6.485, 7.822], [3.741, 7.811, 10.944], [9.122, 5.366, 10.46], [6.949, 9.045, 14.079], [1.194, 2.421, 5.12], [0.856, 8.887, 6.336], [9.001, 4.164, 9.39], [4.861, 2.137, 6.452], [2.404, 6.354, 6.193], [0.125, 1.775, 7.446], [9.682, 9.434, 10.168], [1.341, 10.381, 5.899], [5.27, 7.155, 8.07], [6.27, 3.005, 6.464], [5.158, 4.375, 8.313], [5.065, 2.6, 10.488], [1.333, 1.314, 11.378], [9.707, 5.931, 12.685], [3.773, 2.955, 5.546], [7.704, 4.504, 8.348], [9.27, 9.296, 12.765], [3.705, 8.609, 12.357], [3.962, 6.274, 5.824], [1.108, 8.76, 7.934], [2.637, 8.176, 9.857], [6.443, 4.4, 7.317], [5.823, 9.786, 6.368], [7.312, 9.922, 5.779], [7.317, 0.084, 10.463], [1.628, 7.661, 5.598], [8.79, 4.893, 13.462], [4.148, 2.461, 11.913], [0.986, 2.712, 8.426], [5.941, 8.342, 8.925], [6.418, 5.698, 6.325], [5.719, 9.681, 7.996], [2.962, 1.382, 11.771], [0.511, 7.68, 11.77], [4.353, 1.982, 8.004], [0.433, 1.247, 5.942], [5.031, 0.62, 5.894], [8.786, 10.09, 6.332], [10.374, 9.13, 11.581], [5.2, 8.402, 10.397], [5.689, 4.398, 15.625], [1.553, 7.498, 8.836], [9.752, 8.802, 6.069], [9.444, 0.815, 5.48], [1.853, 4.984, 5.503], [2.856, 4.866, 11.147], [10.477, 6.147, 11.144], [6.802, 5.622, 15.542], [1.105, 10.198, 11.724], [0.381, 2.024, 12.464], [8.289, 9.933, 13.868], [5.288, 1.838, 12.882], [0.121, 3.906, 9.073], [8.699, 10.322, 7.947], [7.524, 8.295, 9.193], [8.226, 3.478, 12.894], [3.082, 3.964, 9.779], [0.402, 6.711, 9.572], [1.335, 1.764, 9.786], [2.088, 3.343, 7.437], [1.323, 5.164, 11.419], [8.281, 9.751, 9.43], [4.362, 3.221, 9.086], [8.522, 2.753, 9.959], [7.741, 0.891, 13.338], [5.295, 6.881, 6.468], [6.109, 5.329, 18.167], [7.857, 0.534, 23.876], [7.529, 9.284, 22.062], [4.957, 5.611, 19.752], [7.544, 0.733, 17.915], [1.14, 7.578, 20.297], [10.298, 0.539, 23.825], [5.001, 9.291, 21.866], [3.807, 2.15, 16.492], [2.683, 0.757, 17.417], [1.167, 4.034, 22.351], [2.606, 4.033, 23.877], [5.048, 7.539, 23.824], [9.003, 5.785, 23.451], [6.094, 2.346, 18.121], [7.857, 4.034, 23.88], [2.28, 2.284, 22.063], [0.092, 2.283, 19.601], [7.588, 3.832, 17.996], [9.341, 10.221, 18.149], [4.944, 2.315, 19.765], [6.337, 0.51, 20.041], [2.607, 0.534, 23.877], [0.782, 4.08, 20.176], [9.161, 7.824, 16.602], [0.749, 0.507, 20.271], [7.529, 2.286, 22.064], [3.752, 5.784, 23.452], [3.753, 9.283, 23.451], [6.417, 4.036, 22.352], [4.528, 10.169, 14.524], [10.417, 5.95, 19.711], [0.016, 9.158, 19.697], [2.279, 9.284, 22.063], [1.269, 1.964, 18.03], [3.678, 7.943, 15.573], [5.847, 7.524, 20.07], [1.657, 0.046, 15.79], [2.282, 5.615, 16.169], [6.219, 3.971, 20.294], [8.702, 2.294, 18.957], [9.136, 7.702, 19.64], [5.422, 8.962, 16.023], [1.166, 0.535, 22.352], [9.003, 2.285, 23.453], [10.298, 4.04, 23.821], [10.252, 2.292, 21.867], [6.633, 9.206, 18.116], [7.858, 7.534, 23.876], [1.167, 7.535, 22.349], [9.002, 9.284, 23.452], [2.607, 7.533, 23.875], [10.251, 9.294, 21.865], [10.251, 5.793, 21.866], [5.145, 9.436, 19.485], [1.29, 9.124, 18.03], [7.941, 2.369, 16.418], [2.477, 7.428, 17.189], [2.279, 5.783, 22.062], [10.374, 9.385, 16.476], [6.417, 7.535, 22.351], [4.07, 9.273, 17.662], [6.416, 0.534, 22.35], [0.704, 6.368, 17.948], [7.53, 5.784, 22.065], [10.298, 7.54, 23.822], [3.792, 0.69, 19.292], [3.752, 2.284, 23.453], [5.002, 2.29, 21.868], [5.047, 4.039, 23.824], [5.048, 0.536, 23.823], [5.001, 5.793, 21.867], [3.807, 4.43, 17.012], [10.434, 6.053, 15.926], [1.016, 7.972, 15.484], [8.076, 5.278, 16.547], [3.556, 3.91, 12.3], [7.5, 5.706, 14.08], [3.827, 3.876, 19.215], [9.799, 4.312, 14.659], [8.765, 5.111, 19.011], [9.284, 10.428, 15.078], [2.504, 9.14, 14.23], [6.283, 7.09, 16.063], [9.538, 2.178, 14.204], [7.654, 7.141, 18.126], [3.778, 6.204, 11.124], [7.292, 2.085, 11.401], [5.522, 9.901, 12.625], [6.429, 0.27, 16.268], [3.666, 6.439, 18.425], [5.756, 2.043, 15.322]]}, "structure_after_r2SCAN": {"cell_angstrom": [10.5, 10.5, 29.0], "elements": "O Si O Si O O O Si Si Si Si O O O O O O O Si O O O O O O O O Si Si O O O Si Si Si Si O O O O O Si O Si Si O O Si O O O Si Si Si O O Si O O O O O O O O O O Si Si O O Si O O O Hf Hf O O O O Hf Hf O O Hf O O O Hf Hf O Hf O O O O O O Hf Hf Hf O Hf Hf O O O O O O O O O Hf Hf Hf O O O O Hf Hf O O O Hf O O Hf O Hf Hf O Hf O O O O Hf O O O O Y Y O O O O O O O O Y O Y Y O Y Y O O Y", "tags": "00011100100010000111001100100010110000110000111000011111110011111011111012211122112222122111112111222211121111111112222122222211112121212212222211111111111111111111", "positions_angstrom": [[5.39, 8.342, 5.754], [2.246, 3.444, 5.838], [2.34, 6.485, 7.822], [3.776, 7.755, 10.893], [9.133, 5.318, 10.475], [6.998, 8.933, 13.867], [1.194, 2.421, 5.12], [0.856, 8.887, 6.336], [9.0, 4.136, 9.372], [4.861, 2.137, 6.452], [2.404, 6.354, 6.193], [0.125, 1.775, 7.446], [9.704, 9.424, 10.124], [1.341, 10.381, 5.899], [5.27, 7.155, 8.07], [6.27, 3.005, 6.464], [5.158, 4.375, 8.313], [5.076, 2.611, 10.436], [1.392, 1.277, 11.319], [9.79, 5.931, 12.666], [3.773, 2.955, 5.546], [7.704, 4.504, 8.348], [9.355, 9.284, 12.698], [3.766, 8.587, 12.26], [3.962, 6.274, 5.824], [1.108, 8.76, 7.934], [2.665, 8.15, 9.828], [6.443, 4.4, 7.317], [5.823, 9.786, 6.368], [7.312, 9.922, 5.779], [7.288, -0.003, 10.444], [1.628, 7.661, 5.598], [8.821, 4.811, 13.276], [4.177, 2.444, 11.857], [0.986, 2.712, 8.426], [5.941, 8.342, 8.925], [6.418, 5.698, 6.325], [5.719, 9.681, 7.996], [3.019, 1.337, 11.714], [0.566, 7.664, 11.703], [4.353, 1.982, 8.004], [0.433, 1.247, 5.942], [5.031, 0.62, 5.894], [8.786, 10.09, 6.332], [10.434, 9.11, 11.512], [5.234, 8.376, 10.383], [5.729, 4.295, 15.331], [1.553, 7.498, 8.836], [9.752, 8.802, 6.069], [9.444, 0.815, 5.48], [1.853, 4.984, 5.503], [2.876, 4.839, 11.126], [10.51, 6.129, 11.111], [6.824, 5.527, 15.248], [1.186, 10.152, 11.64], [0.44, 1.969, 12.395], [8.302, 9.884, 13.748], [5.35, 1.843, 12.775], [0.121, 3.906, 9.073], [8.699, 10.322, 7.947], [7.534, 8.259, 9.148], [8.302, 3.39, 12.704], [3.067, 3.947, 9.754], [0.385, 6.696, 9.536], [1.382, 1.747, 9.74], [2.088, 3.343, 7.437], [1.352, 5.155, 11.393], [8.289, 9.706, 9.405], [4.35, 3.224, 9.063], [8.535, 2.68, 9.836], [7.727, 0.819, 13.205], [5.295, 6.881, 6.468], [6.279, 5.24, 17.82], [8.068, 0.427, 23.471], [7.74, 9.177, 21.658], [5.107, 5.502, 19.351], [7.7, 0.616, 17.61], [1.351, 7.471, 19.893], [10.509, 0.432, 23.42], [5.212, 9.183, 21.462], [3.89, 2.04, 16.212], [2.764, 0.67, 17.14], [1.378, 3.927, 21.946], [2.817, 3.926, 23.473], [5.259, 7.431, 23.42], [9.214, 5.677, 23.046], [6.247, 2.238, 17.713], [8.068, 3.927, 23.475], [2.491, 2.177, 21.659], [0.231, 2.19, 19.254], [7.743, 3.737, 17.642], [9.499, 10.103, 17.876], [5.109, 2.216, 19.365], [6.534, 0.414, 19.638], [2.818, 0.426, 23.473], [0.973, 3.977, 19.787], [9.291, 7.732, 16.225], [0.96, 0.413, 19.872], [7.74, 2.178, 21.659], [3.963, 5.676, 23.048], [3.964, 9.175, 23.046], [6.628, 3.928, 21.948], [4.64, 10.196, 14.308], [10.612, 5.844, 19.3], [0.194, 9.051, 19.339], [2.49, 9.177, 21.658], [1.407, 1.957, 17.682], [3.777, 7.939, 15.233], [6.02, 7.407, 19.692], [1.668, 0.082, 15.506], [2.398, 5.568, 15.738], [6.408, 3.852, 19.889], [8.852, 2.18, 18.602], [9.332, 7.574, 19.283], [5.536, 8.881, 15.723], [1.377, 0.427, 21.947], [9.214, 2.177, 23.048], [10.509, 3.932, 23.417], [10.463, 2.184, 21.462], [6.79, 9.083, 17.769], [8.069, 7.427, 23.472], [1.378, 7.427, 21.945], [9.214, 9.177, 23.047], [2.818, 7.425, 23.471], [10.462, 9.186, 21.461], [10.462, 5.686, 21.461], [5.317, 9.318, 19.128], [1.465, 9.058, 17.673], [8.116, 2.307, 16.066], [2.626, 7.352, 16.827], [2.49, 5.676, 21.658], [10.493, 9.302, 16.175], [6.628, 7.427, 21.947], [4.2, 9.136, 17.381], [6.627, 0.426, 21.946], [0.847, 6.307, 17.531], [7.741, 5.676, 21.66], [10.509, 7.432, 23.417], [3.954, 0.596, 18.954], [3.963, 2.176, 23.048], [5.213, 2.183, 21.464], [5.258, 3.931, 23.419], [5.259, 0.428, 23.419], [5.212, 5.686, 21.463], [3.834, 4.313, 16.636], [10.613, 6.031, 15.469], [1.154, 7.973, 15.13], [8.138, 5.203, 16.195], [3.557, 3.873, 12.275], [7.473, 5.604, 13.762], [3.989, 3.767, 18.848], [9.832, 4.224, 14.464], [8.964, 5.0, 18.616], [9.258, 10.391, 14.973], [2.576, 9.24, 13.978], [6.324, 6.992, 15.769], [9.55, 2.112, 14.132], [7.822, 7.025, 17.769], [3.826, 6.157, 11.081], [7.3, 2.054, 11.296], [5.622, 9.858, 12.403], [6.591, 0.167, 15.977], [3.802, 6.291, 18.014], [5.848, 1.929, 15.087]]}, "run_times": ["melt and quench of 2 cells with the learned potential PET-MAD, 64 runs (164 atoms): 2,638 to 8,267 s each on 4 vCPUs (AMD EPYC, Intel Xeon).", "r²SCAN relaxation, 128 runs (164 atoms): 107 to 719 s each on 16 vCPUs (AMD EPYC, Intel Xeon).", "HSE06 single point, 4 runs (164 atoms): 399 to 619 s each on 16 vCPUs (AMD EPYC, Intel Xeon)."]}